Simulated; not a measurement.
{"formula": "SrNb8O14", "space_group": "Pbam", "property": "band gap under pressure", "method": {"name": "r²SCAN, from cells of slightly less and more volume with the shape and atoms relaxed, at 0 K", "program": "dft", "known_error": "In our tests of r²SCAN on nine mostly stiff crystals without moments, the gap's dE/d ln V was on average 1.0 eV from the measured one and its dE/dP 7 meV per GPa, though a soft crystal's error per GPa can be many times that."}, "caution": "The crystal's structure or ground state is in some doubt; see the notes after the results.", "structure": {"cell": {"a": 9.255, "b": 10.281, "c": 5.949}, "sites": [["Sr", "2a", 0, 0, 0], ["Nb", "4g", 0.1195, 0.335, 0], ["Nb", "4h", 0.117, 0.8371, 0.5], ["Nb", "8i", 0.1253, 0.5767, 0.2313], ["O", "2b", 0, 0, 0.5], ["O", "2d", 0, 0.5, 0.5], ["O", "4g", 0.2365, 0.1514, 0], ["O", "4h", 0.233, 0.6802, 0.5], ["O", "8i", 0.0057, 0.7537, 0.2466], ["O", "8i", 0.2393, 0.9136, 0.2468]], "relaxed_in": "r²SCAN", "starting_structure": "a measured one from the Crystallography Open Database"}, "values": {"gap_slope_with_pressure_meV_per_GPa": 6.2, "gap_slope_with_log_volume_eV": -1.16, "least_direct_gap_slope_with_log_volume_eV": -1.46, "hydrostatic_bulk_modulus_GPa": 186}, "ground_state": {"method": "r²SCAN", "program": "dft", "energy_above_hull_meV_per_atom": 0, "band_gap_eV": 0.41, "magnetic_order": "none"}, "notes_on_the_results": {"notes": ["With 2% less and more volume (steps of 0.02 in ln V), and the shape and atoms relaxed, the pressure changes by +3.89 and −3.54 GPa, which is a bulk modulus of 186 GPa. Each 1% of volume changes a by 0.55%, b by 0.21% and c by 0.24%.", "The r²SCAN gap changes by +25 meV when squeezed and by −21 meV when stretched, so dE/d ln V is −1.16 eV and dE/dP is 6.2 meV per GPa.", "The least direct gap changes by +33 meV when squeezed and by −25 meV when stretched, so its dE/d ln V is −1.46 eV and its dE/dP is 7.8 meV per GPa.", "The remaining notes are on the crystal's structure and ground state.", "In r²SCAN, a gap as narrow as this crystal's is often half the real one, or less."]}, "run_times": {"this_property": ["r²SCAN relaxation in a fixed cell, 6 runs (46 atoms, 72 k-points): from 38 s (3 steps) to 72 s (8 steps) on 16 vCPUs (AMD EPYC), summing to 6.0 min.", "r²SCAN single point with band energies, 3 runs (46 atoms, 54 k-points): from 37 s (bands at 54 k-points) to 45 s (bands at 70 k-points) on 16 vCPUs (AMD EPYC), summing to 2.0 min.", "Together these used 2.1 vCPU-hours."]}}